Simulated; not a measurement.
{"formula": "MnSn", "space_group": "P6/mmm", "property": "surface energy and work function", "of": {"face": "(0 0 0 1)", "terminations": ["Mn3Sn, with 2 Sn at 2.28 Å beneath it as cut", "2 Sn, with Mn3Sn at 2.28 Å beneath it as cut"]}, "method": {"name": "r²SCAN on a slab", "program": "dft", "known_error": "In our r²SCAN tests on four faces of Fe and Ni, work functions were 0.25 to 1.0 eV too low, and Fe's mean surface energy matched measurement; other magnets' are untested."}, "notes": ["The slab was started in the crystal's magnetic order, and no other was tried at the face.", "The surface stress is rough: in our test on one face of a metal, it went from 0.8 to 1.9 N/m with the mesh and the thickness.", "The moments are sizes, for each element's outermost atoms, however deep those lie. Each is within a sphere whose radius is about 0.4 of its atom's shortest bond, so a change in that bond at the face changes the value by that alone.", "The cut breaks 22.7 Mn–Sn (2.77 to 2.80 Å) bonds per nm², for the two new faces together.", "The slab's two sides differ, so its energy and stress are their means, and any pair of numbers is in the order of the terminations.", "The slab is bare and stoichiometric. A learned potential (PET-OMat) chose its cut and starting positions, from which r²SCAN relaxed it, with its middle held. A reconstruction may have been missed, and no other thickness was tried.", "The values leave out spin–orbit coupling.", "The remaining notes are on the crystal's structure and ground state.", "r²SCAN puts grey tin, the reference for Sn, about 0.1 eV per atom too far below white tin, the metal (against the real difference in Mehl et al., arXiv:2010.07168). So a metal's formation energy can be about 0.1 eV too high for each Sn atom, as our fit to measured intermetallics also finds, with a wide scatter. That changes its energy above the hull only where elemental Sn is a competing phase.", "r²SCAN can give a metal moments that are too large, or that the real one lacks, and can choose the wrong order.", "r²SCAN's large moments on Mn made several metals' volumes over 5% too large in our tests."], "caution": "The crystal's structure or ground state is in some doubt; see the notes after the results.", "structure": {"cell": {"a": 5.524, "c": 4.559}, "sites": [["Mn", "3f", 0.5, 0, 0], ["Sn", "1a", 0, 0, 0], ["Sn", "2d", "1/3", "2/3", 0.5]], "relaxed_in": "r²SCAN", "starting_structure": "a calculated one from the Open Quantum Materials Database", "slab": {"atoms": 36, "thickness_A": 13.7, "surface_cell": {"a": 5.54, "b": 9.54, "gamma": 90.0}}}, "values": {"mean_surface_energy_J_per_m2": 0.85, "work_function_eV": [4.39, 4.65], "mean_tensile_surface_stress_averaged_over_directions_N_per_m": 0.8, "outer_atoms_move_out_from_slab_middle_A": [{"Mn": 0.08, "Sn": 0.49}, {"Sn": 0.1}], "moment_within_spheres_of_topmost_atoms_μB": [{"Mn": 3.95}, {"Mn": 3.52}], "their_moment_within_spheres_in_the_crystal_μB": [{"Mn": 3.42}, {"Mn": 3.42}]}, "ground_state": {"method": "r²SCAN", "program": "dft", "energy_above_hull_meV_per_atom": 10, "magnetic_order": "antiferromagnetic"}, "notes_on_the_results": {"notes": ["The remaining notes are on the crystal's structure and ground state.", "In its magnetic order, a distortion strains the crystal by up to 0.3% and shifts atoms by up to 0.05 Å, which is averaged out in the structure that is given."]}, "run_times": {"this_property": ["The learned potential PET-OMat, first guess at the structure, which DFT may not use (12 atoms): 8 s on 4 vCPUs (AMD EPYC).", "The learned potential PET-OMat, screening and relaxations of candidate slabs, 3 runs (at most 96 atoms): from 60 s (1 face) to 2.8 min (12 faces) on 16 vCPUs (AMD EPYC), summing to 5.2 min.", "r²SCAN relaxation in a fixed cell (36 atoms, 28 k-points, spin-polarised, cell with vacuum, 7 steps): 7 s on one H100 GPU.", "r²SCAN relaxation in a fixed cell (24 atoms, 56 k-points, spin-polarised, cell with vacuum, 5 steps): 2.5 min on 4 vCPUs (AMD EPYC 9R45).", "r²SCAN single point (36 atoms, 60 k-points, spin-polarised, cell with vacuum): 3.0 min on 16 vCPUs (Intel Xeon 6975P-C).", "r²SCAN single point, 3 runs (spin-polarised): from 69 s (12 atoms, 840 k-points) to 3.8 min (24 atoms, 120 k-points, cell with vacuum) on 4 vCPUs, summing to 6.3 min.", "r²SCAN relaxation in a fixed cell, 3 runs (48 atoms, spin-polarised, cell with vacuum): from 2.7 min (28 k-points, 4 steps) to 3.6 min (24 k-points, 6 steps) on 16 vCPUs (AMD EPYC), summing to 9.2 min.", "r²SCAN single point, 5 runs (spin-polarised): from 68 s (12 atoms, 960 k-points) to 4.4 min (48 atoms, 48 k-points, cell with vacuum) on 16 vCPUs (AMD EPYC), summing to 14 min.", "Together these used 9.0 vCPU-hours and 7 s of an H100.", "These runs were for 5 cuts of its faces together."]}}